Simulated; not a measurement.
{"formula": "Cr4OF11", "space_group": "P1", "property": "electric field gradients and quadrupole couplings", "method": {"name": "r²SCAN+U (U = 1 eV on Cr)", "program": "dft", "known_error": "In our tests on 74 crystals, none a known magnet or with a U, 83 quadrupole couplings lay typically 10% from the measured ones, but small ones can be far off, and in four salts with nearly degenerate d orbitals Fe's Mössbauer splittings were mostly 1.6 to 3 times too large."}, "notes": ["The gradients are for atoms at rest. Vzz is the tensor's principal value of largest size. A coupling is the size of eQVzz/h, for the isotope's tabulated quadrupole moment Q (Stone, IAEA, INDC(NDS)-0833, 2021). A site's number counts its element's sites in the structure's order.", "The gradients are those of the magnetic state, whose order, uneven filling of the orbitals or slight distortion can give a site a gradient or an asymmetry that the structure's symmetry forbids. Where it makes a site's atoms differ, the largest is given. An NQR line leaves out the hyperfine field of that order, which would split it.", "The remaining notes are on the crystal's structure and ground state.", "In our tests on five chlorides and bromides, the gap in r²SCAN with a U was up to 1.5 eV too narrow. We have tested no fluoride, whose gap may be several eV too narrow.", "r²SCAN+U can choose the wrong magnetic order, or give one to a crystal that really has none."], "caution": "Some of these results are doubtful; see the notes after them.", "structure": {"cell": {"a": 4.826, "b": 4.827, "c": 9.21, "alpha": 92.79, "beta": 97.98, "gamma": 119.28}, "sites": [["Cr", "1a", 0, 0, 0], ["Cr", "1a", 0.2153, 0.5474, 0.7723], ["Cr", "1a", 0.4966, 0.4816, 0.5092], ["Cr", "1a", 0.7699, 0.4027, 0.2493], ["O", "1a", 0.9629, 0.2666, 0.8805], ["F", "1a", 0.0273, 0.6979, 0.1277], ["F", "1a", 0.1396, 0.4463, 0.3752], ["F", "1a", 0.2172, 0.2308, 0.6392], ["F", "1a", 0.2547, 0.9125, 0.8834], ["F", "1a", 0.3833, 0.332, 0.1234], ["F", "1a", 0.4881, 0.8055, 0.6341], ["F", "1a", 0.5001, 0.1519, 0.383], ["F", "1a", 0.6134, 0.6348, 0.8908], ["F", "1a", 0.7479, 0.0544, 0.1294], ["F", "1a", 0.7757, 0.7307, 0.3791], ["F", "1a", 0.8556, 0.5162, 0.6417]], "relaxed_in": "r²SCAN+U (U = 1 eV on Cr)", "starting_structure": "a calculated one from the Alexandria database"}, "values": {"sites": {"Cr1": {"Vzz_1e21_V_per_m2": 4.42, "asymmetry": 0.76, "isotope": "53Cr", "quadrupole_coupling_size_MHz": 16.0, "highest_NQR_line_MHz": 8.76}, "Cr2": {"Vzz_1e21_V_per_m2": 4.69, "asymmetry": 0.54, "isotope": "53Cr", "quadrupole_coupling_size_MHz": 17.0, "highest_NQR_line_MHz": 8.91}, "Cr3": {"Vzz_1e21_V_per_m2": 1.56, "asymmetry": 0.64, "isotope": "53Cr", "quadrupole_coupling_size_MHz": 5.66, "highest_NQR_line_MHz": 3.02}, "Cr4": {"Vzz_1e21_V_per_m2": -0.66, "asymmetry": 0.54, "isotope": "53Cr", "quadrupole_coupling_size_MHz": 2.39, "highest_NQR_line_MHz": 1.25}, "O": {"Vzz_1e21_V_per_m2": -10.9, "asymmetry": 0.98, "isotope": "17O", "quadrupole_coupling_size_MHz": 6.73, "highest_NQR_line_MHz": 1.79}, "F1": {"Vzz_1e21_V_per_m2": 11.5, "asymmetry": 0.22}, "F2": {"Vzz_1e21_V_per_m2": 15.2, "asymmetry": 0.01}, "F3": {"Vzz_1e21_V_per_m2": -9.42, "asymmetry": 0.87}, "F4": {"Vzz_1e21_V_per_m2": 13.0, "asymmetry": 0.42}, "F5": {"Vzz_1e21_V_per_m2": 13.5, "asymmetry": 0.26}, "F6": {"Vzz_1e21_V_per_m2": -8.75, "asymmetry": 0.81}, "F7": {"Vzz_1e21_V_per_m2": -9.22, "asymmetry": 0.8}, "F8": {"Vzz_1e21_V_per_m2": 13.3, "asymmetry": 0.34}, "F9": {"Vzz_1e21_V_per_m2": 12.6, "asymmetry": 0.42}, "F10": {"Vzz_1e21_V_per_m2": -9.21, "asymmetry": 0.76}, "F11": {"Vzz_1e21_V_per_m2": 15.5, "asymmetry": 0.03}}}, "ground_state": {"method": "r²SCAN+U", "program": "dft", "energy_above_hull_meV_per_atom": 61, "magnetic_order": "antiferromagnetic"}, "notes_on_the_results": {"notes": ["By Löwdin's projections, O's p orbital along the axis of Vzz holds 1.75 electrons, and the two across it 1.45 each on average. These counts move charge from anions to cations, so they compare only between sites with like neighbours, and to about 0.03 electron. In our tests such counts followed large changes of a gradient, but not always those of about 10%.", "Where the asymmetry is near 1, Vzz's sign and axis say little.", "The remaining notes are on the crystal's structure and ground state.", "Another structure of this formula, one from the Materials Project in space group C2, lies 35 meV per atom below the crystal.", "The electrons with a U may settle in several states, and this is the lowest that a search found in this cell."]}, "run_times": {"this_property": ["r²SCAN+U single point with electric field gradients (32 atoms, 120 k-points, spin-polarised): 2.1 min on 16 vCPUs (Intel Xeon).", "r²SCAN+U single point (32 atoms, 120 k-points, spin-polarised): 3.0 min on 16 vCPUs (Intel Xeon).", "Together these used 81 vCPU-minutes."]}}